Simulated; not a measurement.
{"formula": "C10H4F2", "space_group": "P2_1/c", "property": "orbital make-up of the electronic states", "method": {"name": "r²SCAN+rVV10, with Löwdin's projections of the states", "program": "our DFT code", "known_error": "In our tests on 61 crystals, our DFT code and VASP agreed within 0.05 eV on a centre and 1 point on a share nine times in ten, but another choice of orbitals often changes a share by 10 to 60% of itself, and typically moves a centre by 0.1 eV, or by 0.3 for an early metal's d and 0.7 for a metal's p."}, "notes": ["Our DFT code projects the states on free atoms' orbitals, made orthogonal by Löwdin's method, and our own script averages over energy, so counts and shares are approximate.", "A shell's centre is the mean energy of the middle 80% of its filled states, over all its element's atoms, and its marks are the means around their 10% and 90% points. Its count includes its share of the bonds, so a formally empty shell has one too.", "Energies are from the valence-band top, and states are counted down to −12 eV. A shell may have gaps between its marks, so its centre is a mean and needn't be a level. Weight in a distant band can pull a mark far out, and the centre too.", "The shares of the highest filled and the lowest empty state are means over any states that are degenerate with them. Those within 0.3 eV can differ, since a flatter band nearby can outweigh that state.", "The rest of the states lies in shells that aren't named, such as most elements' outer s, or in no orbital, as between the atoms.", "The remaining notes are on the crystal's structure and ground state.", "In a crystal of molecules, the gap in r²SCAN+rVV10 was typically 35 to 45% narrower than by G₀W₀ in our tests."], "caution": "Some of these results are doubtful; see the notes after them.", "values": {"filled_shells": {"C 2p": {"electrons_per_atom": 2.7, "centre_eV": -4.67, "lower_mark_eV": -9.6, "upper_mark_eV": -0.9}, "H 1s": {"electrons_per_atom": 0.7, "centre_eV": -7.07, "lower_mark_eV": -10.0, "upper_mark_eV": -4.8}, "F 2p": {"electrons_per_atom": 5.3, "centre_eV": -6.05, "lower_mark_eV": -9.3, "upper_mark_eV": -3.5}}, "shares_within_0.3_eV_of_the_valence_band_top_percent": {"C 2p": 92, "F 2p": 8, "the rest": 1}, "shares_within_0.3_eV_of_the_conduction_band_bottom_percent": {"C 2p": 96, "F 2p": 1, "the rest": 3}, "shares_of_the_highest_filled_state_percent": {"C 2p": 88, "F 2p": 11, "the rest": 1}, "shares_of_the_lowest_empty_state_percent": {"C 2p": 95, "F 2p": 1, "the rest": 4}}, "structure": {"cell": {"a": 3.73, "b": 5.765, "c": 16.059, "beta": 95.36}, "sites": [["C", "4e", 0.01, 0.0515, 0.4174], ["C", "4e", 0.1534, 0.2082, 0.476], ["C", "4e", 0.1474, 0.1583, 0.5613], ["C", "4e", 0.2991, 0.1896, 0.124], ["C", "4e", 0.4331, 0.0607, 0.1774], ["H", "4e", 0.2726, 0.133, 0.9554], ["H", "4e", 0.4506, 0.0546, 0.7756], ["F", "4e", 0.0221, 0.1006, 0.336]], "relaxed_in": "r²SCAN+rVV10", "starting_structure": "a measured one from the Crystallography Open Database"}, "ground_state": {"method": "r²SCAN+rVV10", "program": "our DFT code", "energy_above_hull_meV_per_atom": 516, "magnetic_order": "none"}, "notes_on_the_results": {"notes": ["What a shell has below the lowest energy that is counted, as in the 2s bands of N, O and F, is left out, so its count can be short. That limit may run through a band here, so the marks and centres of H 1s may depend on it.", "The remaining notes are on the crystal's structure and ground state.", "Its volume ends 6% smaller than in the measured structure from which it began. The calculation leaves out thermal and zero-point expansion."]}, "run_times": {"this_property": ["Our DFT code, r²SCAN+rVV10 single point with density of states (32 atoms, 105 k-points, 600-point k-mesh for the density of states): 62 s on 16 vCPUs (AMD EPYC)."]}}